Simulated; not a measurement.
{"formula": "Zn(IO3)(OH)", "space_group": "Cc", "property": "electronic permittivity and Born charges", "method": {"name": "HSE06 perturbation theory, with the ions held, on the structure from r²SCAN+rVV10", "program": "dft", "known_error": "In our tests of HSE06 on 19 crystals without moments, the electronic permittivity was typically 2% from the measured one, and at worst 35% too low, but no tested crystal was molecular or hydrogen-bonded."}, "notes": ["The indices and the reflectance, at normal incidence, hold well below the gap and above the vibrations, and the polarisability is by Clausius and Mossotti's relation. A single permittivity is a mean over directions, and the single index and the reflectance follow from the mean electronic permittivity. The principal indices are listed lowest first, and the birefringence is their spread.", "Tensors have x along a and y in the plane of a and b, and a Born tensor is that of the atom at its site's listed position, with a row for each direction of the field. An element's sites are numbered in the structure's order.", "The structure's stability wasn't tested in HSE06.", "The values leave out spin–orbit coupling.", "The remaining notes are on the crystal's structure and ground state.", "The gap in r²SCAN+rVV10 is typically 20 to 30% too narrow, by our tests."], "values": {"electronic_permittivity": 3.14, "refractive_index": 1.77, "principal_refractive_indices": [1.731, 1.769, 1.817], "birefringence": 0.086, "reflectance_below_the_gap": 0.078, "electronic_polarisability_Å3_per_formula_unit": 9.58, "electronic_permittivity_tensor": [[3.26, 0, 0.1], [0, 3.13, 0], [0.1, 0, 3.03]], "born_charges_e": [{"site": "Zn", "mean": 2.32, "tensor": [[2.53, -0.06, 0.02], [-0.42, 2.1, -0.01], [0.34, -0.24, 2.32]]}, {"site": "H", "mean": 0.41, "tensor": [[0.43, -0.12, 0.1], [-0.16, 0.43, -0.01], [-0.03, 0.03, 0.36]]}, {"site": "I", "mean": 3.4, "tensor": [[3.53, 0.02, 0.22], [0.19, 3.55, -0.12], [0.04, 0.03, 3.11]]}, {"site": "O1", "mean": -1.55, "tensor": [[-2.08, -0.28, -1.27], [0.06, -1.05, 0.13], [-0.62, -0.03, -1.52]]}, {"site": "O2", "mean": -1.59, "tensor": [[-2.05, -0.26, 1.11], [0.04, -1.28, -0.02], [0.67, 0.2, -1.43]]}, {"site": "O3", "mean": -1.44, "tensor": [[-1.17, -0.36, -0.16], [-0.49, -1.95, -0.3], [-0.38, -0.94, -1.21]]}, {"site": "O4", "mean": -1.54, "tensor": [[-1.2, -0.11, -0.02], [-0.1, -1.8, -0.2], [-0.01, -0.24, -1.62]]}]}, "structure": {"cell": {"a": 5.522, "b": 11.221, "c": 6.261, "beta": 96.69}, "sites": [["Zn", "4a", 0, 0.0451, 0], ["H", "4a", 0.2035, 0.4356, 0.7538], ["I", "4a", 0.3845, 0.1808, 0.7186], ["O", "4a", 0.1517, 0.343, 0.406], ["O", "4a", 0.1518, 0.1927, 0.9026], ["O", "4a", 0.3267, 0.0278, 0.6291], ["O", "4a", 0.3799, 0.4301, 0.7813]], "relaxed_in": "r²SCAN+rVV10", "starting_structure": "a calculated one from the Materials Project"}, "ground_state": {"method": "r²SCAN+rVV10", "program": "dft", "energy_above_hull_meV_per_atom": 56, "magnetic_order": "none"}, "notes_on_the_results": {"notes": ["Light that passes straight through the layers has indices of 1.731 and 1.817, which differ by 0.086.", "The remaining notes are on the crystal's structure and ground state.", "Another structure of this formula, in space group Cc too but with its atoms arranged differently, lies 6 meV per atom below the crystal."]}, "run_times": {"this_property": ["HSE06 single point (14 atoms, 18 k-points): 13 s on 16 vCPUs (AMD EPYC).", "HSE06 DFPT permittivity and Born charges with their ground state (14 atoms, 18 k-points, further k-points of its own for the field's response): 47 s on 16 vCPUs (AMD EPYC).", "Together these used 16 vCPU-minutes."]}}